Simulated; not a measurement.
{"formula": "Co6Al5Si", "space_group": "Cmmm", "property": "surface energy and work function", "of": {"face": "(0 2 1)", "terminations": ["half a plane of Co, with Al at 0.31 Å and Co at 0.66 Å beneath it as cut", "half a plane of Co, with Al at 0.40 Å, Co at 0.77 Å, Al at 1.06 Å and Co at 1.35 Å beneath it as cut"]}, "method": {"name": "r²SCAN on a slab", "program": "dft", "known_error": "In our r²SCAN tests on four faces of Fe and Ni, work functions were 0.25 to 1.0 eV too low, and Fe's mean surface energy matched measurement; other magnets' are untested."}, "notes": ["Those differ slightly, which adds to the error of any difference between the runs, and can by itself fail a check.", "The slab was started in the crystal's magnetic order, and no other was tried at the face.", "The surface stress is rough: in our test on one face of a metal, it went from 0.8 to 1.9 N/m with the mesh and the thickness.", "The moments are sizes, for each element's outermost atoms, however deep those lie. Each is within a sphere whose radius is about 0.4 of its atom's shortest bond, so a change in that bond at the face changes the value by that alone.", "The cut leaves half of one plane on each side, and a face that ends in a whole plane can have very different values.", "The cut breaks 36.5 Co–Al (2.42 to 2.49 Å), 15.2 Co–Co (2.67 to 2.88 Å), 12.2 Al–Al (2.77 to 2.85 Å), 9.1 Al–Si (2.77 to 2.86 Å) and 6.1 Co–Si (2.39 to 2.41 Å) bonds per nm², for the two new faces together.", "The slab's two sides differ, so its energy and stress are their means, and any pair of numbers is in the order of the terminations.", "The slab is bare and stoichiometric. A learned potential (PET-OMat) chose its cut and starting positions, from which r²SCAN relaxed it, with its middle held. A reconstruction may have been missed, and no other thickness was tried.", "The remaining notes are on the crystal's structure and ground state.", "r²SCAN can give a metal moments that are too large, or that the real one lacks, and can choose the wrong order."], "structure": {"cell": {"a": 4.016, "b": 12.056, "c": 5.549}, "sites": [["Co", "4k", 0, 0, 0.2591], ["Co", "8n", 0, 0.3372, 0.2541], ["Al", "2b", 0.5, 0, 0], ["Al", "4i", 0, 0.1672, 0], ["Al", "4j", 0, 0.169, 0.5], ["Si", "2c", 0.5, 0, 0.5]], "relaxed_in": "r²SCAN", "starting_structure": "a calculated one from the Alexandria database", "slab": {"atoms": 72, "thickness_A": 12.2, "surface_cell": {"a": 8.03, "b": 8.44, "gamma": 103.8}}}, "values": {"mean_surface_energy_J_per_m2": 2.58, "work_function_eV": [4.32, 4.31], "mean_tensile_surface_stress_averaged_over_directions_N_per_m": 2.3, "outer_atoms_move_out_from_slab_middle_A": [{"Co": -0.16}, {"Co": -0.19}], "moment_within_spheres_of_topmost_atoms_μB": [{"Co": 1.74}, {"Co": 1.81}], "their_moment_within_spheres_in_the_crystal_μB": [{"Co": 0.65}, {"Co": 0.65}]}, "ground_state": {"method": "r²SCAN", "program": "dft", "energy_above_hull_meV_per_atom": 0, "magnetic_order": "antiferromagnetic"}, "notes_on_the_results": {"notes": ["Another cut of this face gives 2.56 J/m², as the mean of its two sides."]}, "run_times": {"this_property": ["The learned potential PET-OMat, first guess at the structure, which DFT may not use (12 atoms): 8 s on 4 vCPUs (AMD EPYC).", "The learned potential PET-OMat, screening and relaxations of candidate slabs, 4 runs: from 50 s (at most 96 atoms, 1 face) to 1.8 min (at most 96 atoms, 13 faces) on 16 vCPUs, summing to 5.2 min.", "r²SCAN relaxation in a fixed cell (24 atoms, 63 k-points, spin-polarised, cell with vacuum, 5 steps): 2.7 min on 4 vCPUs (Intel Xeon 6975P-C).", "r²SCAN single point (24 atoms, 140 k-points, spin-polarised, cell with vacuum): 3.9 min on 4 vCPUs (AMD EPYC 9R45).", "r²SCAN single point (12 atoms, 1,540 k-points, spin-polarised): 25 min on 4 vCPUs (Intel Xeon Platinum 8488C).", "r²SCAN relaxation in a fixed cell, 4 runs (spin-polarised, cell with vacuum): from 80 s (24 atoms, 81 k-points, 7 steps) to 6.8 min (72 atoms, 25 k-points, 5 steps) on 16 vCPUs (AMD EPYC), summing to 14 min.", "r²SCAN single point, 8 runs (spin-polarised): from 59 s (12 atoms, 2,352 k-points) to 6.6 min (72 atoms, 49 k-points, cell with vacuum) on 16 vCPUs (AMD EPYC), summing to 25 min.", "Together these used 14 vCPU-hours.", "These runs were for 5 cuts of its faces together."]}}